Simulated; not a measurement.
{"formula": "Ba2MnUO6", "space_group": "Fm-3m", "property": "orbital make-up of the electronic states", "method": {"name": "r²SCAN+U (U = 1.7 eV on Mn and 1 eV on uranium), with Löwdin's projections of the states", "program": "dft", "known_error": "We haven't tested it with a U on an f shell, and without a U another choice of orbitals often changes a share by 10 to 60% of itself, and typically moves a centre by 0.1 eV, or by 0.3 for an early metal's d and 0.7 for a metal's p."}, "notes": ["The DFT code projects the states on free atoms' orbitals, made orthogonal by Löwdin's method, and our own script averages over energy, so counts and shares are approximate.", "A shell's centre is the mean energy of the middle 80% of its filled states, over all its element's atoms, and its marks are the means around their 10% and 90% points. Its count includes its share of the bonds, so a formally empty shell has one too.", "What a shell has below the lowest energy that is counted, as in the 2s bands of N, O and F, is left out, so its count can be short.", "Energies are from the valence-band top, and states are counted down to −12 eV, or −17 for Ba 5p. A shell may have gaps between its marks, so its centre is a mean and needn't be a level. Weight in a distant band can pull a mark far out, and the centre too.", "The U lowers the filled states of the shell that it acts on and raises the empty ones, so these figures depend on its size.", "In reality the 5f states of U are much changed by spin–orbit coupling and by correlation, which are left out, so their figures are only a rough guide.", "The shares of the highest filled and the lowest empty state are means over any states that are degenerate with them. Those within 0.3 eV can differ, since a flatter band nearby can outweigh that state.", "The rest of the states lies in shells that aren't named, such as most elements' outer s, or in no orbital, as between the atoms. Most metals' empty p shells aren't projected on, so their neighbours' counts and shares take in part of that weight.", "The empty d shell of Ba is projected on for the shares, and not for the counts.", "The d shells of Ba and U are wide enough to take in part of the neighbours' states, so their weight in the filled states can be too high.", "These states are calculated without spin–orbit coupling, which would split Ba 5p.", "The remaining notes are on the crystal's structure and ground state.", "In our tests on oxides of divalent Mn or Ni, the gap in r²SCAN with a U was mostly too narrow, by up to 1.8 eV.", "r²SCAN+U can choose the wrong magnetic order, or give one to a crystal that really has none."], "values": {"filled_shells": {"Ba 5p": {"electrons_per_atom": 5.9, "centre_eV": -12.43, "lower_mark_eV": -12.6, "upper_mark_eV": -11.8}, "Mn 3d": {"electrons_per_atom": 5.1, "centre_eV": -2.55, "lower_mark_eV": -4.8, "upper_mark_eV": -0.2}, "U 6d": {"electrons_per_atom": 1.7, "centre_eV": -4.4, "lower_mark_eV": -5.2, "upper_mark_eV": -3.4}, "U 5f": {"electrons_per_atom": 2.5, "centre_eV": -3.13, "lower_mark_eV": -4.1, "upper_mark_eV": -0.8}, "O 2p": {"electrons_per_atom": 4.9, "centre_eV": -3.32, "lower_mark_eV": -4.9, "upper_mark_eV": -1.8}}, "shares_within_0.3_eV_of_the_valence_band_top_percent": {"Mn 3d": 44, "O 2p": 33, "U 5f": 16, "U 6d": 1, "the rest": 6}, "shares_within_0.3_eV_of_the_conduction_band_bottom_percent": {"U 5f": 98, "Ba 5d": 1, "the rest": 1}, "shares_of_the_highest_filled_state_percent": {"Mn 3d": 36, "O 2p": 35, "U 5f": 23, "the rest": 5}, "shares_of_the_lowest_empty_state_percent": {"U 5f": 98, "Ba 5d": 1, "the rest": 1}, "other_spins_edge_below_the_valence_band_top_eV": 1.6, "other_spins_edge_above_the_conduction_band_bottom_eV": 0.21, "top_and_bottom_have_opposite_spins": false}, "structure": {"cell": {"a": 8.484}, "sites": [["Ba", "8c", 0.25, 0.25, 0.25], ["Mn", "4a", 0, 0, 0], ["U", "4b", 0.5, 0.5, 0.5], ["O", "24e", 0.2542, 0, 0]], "relaxed_in": "r²SCAN+U (U = 1.7 eV on Mn and 1 eV on uranium)", "starting_structure": "a calculated one from the Materials Project"}, "ground_state": {"method": "r²SCAN+U", "program": "dft", "energy_above_hull_meV_per_atom": 0, "magnetic_order": "ferromagnetic"}, "notes_on_the_results": {"notes": ["The highest energy at which Ba 5p holds most of the states is −12.22 eV, and the next band begins 6.25 eV above that."]}, "run_times": {"this_property": ["r²SCAN+U single point with density of states, 2 runs (10 atoms, 5×5×5 k-mesh, 12×12×12 k-mesh for the density of states, spin-polarised): 12 to 13 s each on 16 vCPUs (AMD EPYC).", "Of these, the runs added for the analysis of the shells (methods run: r²SCAN+U) used 3.2 vCPU-minutes.", "Of these, the runs added for the analysis of the band edges (methods run: r²SCAN+U) used 3.5 vCPU-minutes.", "A calculation may also rest on runs that weren't added for it."]}}